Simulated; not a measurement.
{"film": "Ir", "face": "Ir(211)", "precursor": "Ir(cod)Cp", "co_reactants": ["NH3"], "abbreviations": {"cod": "1,5-cyclooctadiene, C8H12", "CpH": "cyclopentadiene, C5H6", "Cp": "cyclopentadienyl, C5H5"}, "about": "A calculated cycle of thermal atomic layer deposition (ALD), in growth on one face of the film itself, so it says nothing of nucleation on another material. Its values are calculated, and use a measurement only where they say so. The precursor and the process may never have been tried, and volatility wasn't calculated. * marks an adsorbed species, (g) a gas and (s) a solid. Formulas show which atoms are joined, and no multiple bonds.", "caveat": "In rev-vdW-DF2's tests of this slab with Cl, CO and an adatom, a finer k-mesh than the energies' moved an energy of adsorption by up to 0.008 eV (0.4%), a wider cell (where the site was the same) by 0.009 eV (0.5%), and more held layers by 0.02 eV (1.2%), where the percentages are of those energies' mean size.", "series": ["Thermal ALD on Ir(211) with NH3, in which the metal's precursor changes", "Thermal ALD on Ir(211) from Ir(cod)Cp, in which the co-reactant changes", "Thermal ALD from Ir(cod)Cp and NH3, in which the film or its face changes"], "conditions": "Ir(cod)Cp at 10 Pa for 2 s, then NH3 at 100 Pa for 10 s, each followed by 5 s in vacuum.", "method": {"slab": "The slab was cut from the crystal at rev-vdW-DF2's lattice (a = 3.859 Å), and is 8.5 Å thick, with its lowest 50% of atoms held. It has (111) terraces three atoms wide, between (100) steps.", "dft": "Plane-wave PAW DFT in our DFT code. Each adsorbed fragment and each step was calculated alone on a slab about 11 to 14 Å wide. Learned potentials proposed poses and paths, and rev-vdW-DF2 gave the structures and the adsorbates' harmonic vibrations. r²SCAN+rVV10, optB88-vdW and RPBE are single points on those. optB88-vdW is close kin to rev-vdW-DF2, so their agreement shows little. RPBE has no dispersion, and can leave a molecule unbound on those structures, which acts as a false barrier to its landing, so its kinetics means little for bulky precursors.", "network": "The steps were listed by rule: the loss of each ligand, the scissions of small fragments, chosen transfers of H and of ligands, and the ways to volatile products. A step outside that list may be faster. A metal complex or silane that any of our cycles doses is taken only in the pose in which it lands, even where a step makes it on the face. Some have a form that is lower by 0.2 to about 2 eV, so such a step can be far too slow. A larger ligand breaks down only by the one or two routes that a rough search with the learned potential PET-MAD found easiest, and takes H in one order. That choice matters: for one Ru precursor, adding other cycles' carbon fragments cut the growth 7 to 600 times, and the precursor's own deposition thousands of times.", "rates": "Harmonic transition-state theory, on the adsorbates' own modes less a saddle's lowest, with those under 50 cm⁻¹ raised to that, and ideal gases with their full entropy. There's no tunnelling, and equivalent paths count once. Diffusion and a molecule's landing in its adsorbed state are assumed to have no barrier. An atom joins or leaves a solid, with no barrier, as a bare adatom. On a flat face a lone one usually lies well above the solid, so the last ligand may leave more easily at a real step or island. A metal atom can also do so with one of the face's O, as at a kink, and in a further run with one halogen. Either can give etching, which may or may not be real. Where DFT's layers of a compound film's own elements, or of Al or Zn, gather into islands, atoms also pass straight between those and the solids, which can speed etching as well as growth, though a step's values are a lone adatom's. Other atoms first have to leave theirs.", "simulation": "Our own mean-field rate equations, with 15 sites a nm² and nothing fitted to measurements, ran from the clean face for up to 100 cycles. Residues can go on building up for thousands, so even a growth that isn't marked as still changing may later fall, or stop. By-products never return, one with a metal, Si or B but no C or H leaves no faster than its vapour pressure in that functional allows (where it isn't also a reactant, and the calculated solids and 100 Pa of O2 can make it up; RPBE's is often many powers of ten above the others', and can give false etching), and the face keeps its structure. In a cycle, residues stay on top and block the face, and a solid that their chemical potentials favour is only noted. The precursor was also run by itself, on the steps that all its cycles on this face share, and once more with its metal's carbides, nitrides, oxides and phosphides free to grow and one atomic layer of the film within reach. Any carbon of its own can also become graphite, with no barrier, in a third such run, and in no other. In those three its own O, and its N except on a nitride, are crowded as its other fragments are. No other solid has a surface of its own, so the model can miss the growth of an oxide that ends a real window. The cycles ended sooner only where they repeated exactly, or were very slow to integrate. Any others are marked as still changing if their deposit varied by over 5% plus 0.005 atoms a nm² in the last 30, unless they swing. A swing's mean can depend on the time steps. Bare foreign adatoms that are under 1e-20 a site name no solid, unless the face also holds islands of them, or bare carbon chains.", "crowding": "A fragment's binding weakens as in DFT's layers of it, or of one with the same two or more atoms other than H, and steeply beyond the densest, which a small cell can make too sharp for a large ligand. Any other, and NH3, is raised by the layer's spreading pressure times its van der Waals footprint, and if it's volatile by at most its binding. Any attraction in DFT's layers is left out, unless single atoms gather into islands. A gas with a calculated vapour pressure counts as volatile above 1e-4 Pa, a sharp switch that can itself start or stop the growth. Only this cycle's own layers lend their curves, so another cycle on this face may crowd the same fragment differently. A molecule that may lie on top of the layer takes almost no room, so one that evaporates slowly can pile up past a layer. A metal complex's saddle is raised as its reactants are, and any other by the mean of its two sides. There are no hydrogen bonds between unlike species, so NH3 and H2O are hindered too much. In 5678 of our rev-vdW-DF2 calculations of a fragment or a saddle in a layer of another, made after this rule was chosen, the mean rise was 0.52 eV, and 0.80 eV by this rule, whose mean error was 0.50 eV (77% of the rises' mean size). 40% of those layers were of O, CO, Cl or F, and 75% on pure metals. A full layer can jam, since a step's products need their whole size in it, which can give a false lack of growth. Growth can be very sensitive to those sizes: making one residue 7% smaller cut one cycle's a hundredfold, and giving fragments that differ only in H their own sizes, in place of one, moved some onsets by over 200 K, in several functionals alike. The model also assumes that H crowds only H, that bare metal atoms crowd only each other, that a co-reactant's own O, N, halogen, Si, B, Al or Zn species crowd only each other (but for O beside a halide or oxide precursor), and that all the rest crowd each other. In DFT's layers those groups do crowd each other. The assumption stands in for a real layer's defects and for reactions on top of it, so the groups' amounts can add up to more than a real face holds. One further run has a single group. Where a layer was calculated in two cells, and its lone fragment binds more strongly in the wider one than in the narrower, that gain is left out, as is any smaller repulsion."}, "checks_against_measurements": ["This model missed our pass mark against published processes (70% of each outcome right, and temperatures within 50 K, better than guessing their median and 75% in order). So did an earlier version, whose cases guided its changes. It ran at its own doses, on flat faces, and is fitted to no case, but wasn't built blind to any. Growth counted, self-limited or not, at any temperature that the paper tried, unless one foreign solid stayed favoured. The figures are rev-vdW-DF2's. Its new cases are too few for a pass. Of 6 processes that grew the metal, it grew it in 3, but all of those are just old cases with one more dose. In 6 that grew an oxide or a nitride, it grew no metal, but nothing else either. For 7 precursors, its temperatures of decomposition were a mean 219 K from the published ones (42% of the absolute temperature; +162 K with its sign), or 120 K (23%; +40 K) if their carbon can become graphite, against 85 K for guessing their median. Many of the published ones are only upper bounds, and one is disputed. On the old cases, which are no test of the changes, it grew the metal in 19 of the 24 that did (RPBE in 4, and rev-vdW-DF2 in 2 if every adsorbate crowds every other), and wrongly in 3 of the 11 that didn't. It was off by 78 K (16%; +58 K) in 18 lowest reported temperatures of growth, against 47 K for guessing, and by 267 K (50%; +255 K) in 8 of decomposition, or 126 K (24%; +37 K) with graphite, against 86 K. Temperatures outside 50 to 650 °C count as those ends, and without graphite 9 of the 15 precursors didn't decompose below 650 °C. Most of the processes that grew the metal burn the ligands of Ru, Rh or Ir, and none confirms the model's growth from a chloride, or of a silicide or an aluminide.", "Against the tabulated enthalpies of 26 whole reactions of 12 precursors (halides, carbonyls and RuO₄), for each molecule of precursor, the mean absolute error was 1.57 eV (47% of the mean size) in rev-vdW-DF2, 1.59 (47%) in r²SCAN+rVV10, 1.94 (57%) in optB88-vdW and 1.76 (52%) in RPBE. Every one was too far uphill in every method, so the methods' spread doesn't show this error. VASP repeated three of them in all but RPBE, and was a further 0.05 to 0.36 eV uphill (2% to 13% of the error). In rev-vdW-DF2, 93 differences between them of over 0.3 eV (5.1 on average) were 15% off, and 95% had the right sign. So rev-vdW-DF2 missed our pass mark (0.5 eV and 15%). For 3 that burn two precursors' ligands, the mean absolute error was 5.53 eV (8.9% of the mean size) in rev-vdW-DF2, 4.46 (7.1%) in r²SCAN+rVV10, 5.67 (9.1%) in optB88-vdW and 4.88 (7.8%) in RPBE. So rev-vdW-DF2 missed our pass mark (the same).", "Against 15 barriers of small molecules on Ru, Rh, Ir and NiAl, derived from measurements (three are those of functionals that match molecular beams, one of them RPBE), the mean absolute error was 0.41 eV (46% of the mean size) in rev-vdW-DF2, 0.50 (55%) in r²SCAN+rVV10, 0.35 (39%) in optB88-vdW and 0.16 (18%) in RPBE. On average rev-vdW-DF2 put the 7 from the gas 0.56 eV (77%) too low, the 5 splittings on the surface 0.29 eV (31%) too low and the 3 recombinations 0.28 eV (22%) too high. In rev-vdW-DF2, 29 differences between them of over 0.2 eV (0.87 on average) were 58% off, and 86% had the right sign. So rev-vdW-DF2 missed our pass mark (0.2 eV and 25%, with differences under 50% off and 85% right in sign). RPBE met it. Trends between faces are barely tested. No measured case had a halogen, a precursor or a large ligand, or was on Mo or a silicide.", "Against 9 binding energies of H, O and small molecules on Ru, Rh and Ir, derived from measurements, the mean absolute error was 0.33 eV (29% of the mean size) in rev-vdW-DF2, 0.49 (43%) in r²SCAN+rVV10, 0.33 (29%) in optB88-vdW and 0.29 (25%) in RPBE. In rev-vdW-DF2, all of them were too strong. RPBE's error is mostly that of NH₃ and two alkanes, which it binds too weakly or not at all. In rev-vdW-DF2, 7 differences between them of over 0.2 eV (0.61 on average) were 25% off, and 100% had the right sign. So rev-vdW-DF2 missed our pass mark (0.2 eV and 25%, with differences under 50% off and 85% right in sign). Trends between faces are barely tested. No measured case had a halogen, a precursor or a large ligand, or was on Mo or a compound."], "this_network": {"fragments": 83, "steps": {"with a saddle": 106, "with no saddle on their lowest proposed path": 3, "with an estimated top": 1}, "layers": 14}, "how_steps_are_given": "Each functional's list is the reaction energy and the barrier (electronic, in eV), and log10 of the rate constant per second at 200, 300 and 400 °C. All are for the bare face, and count from reactants that lie apart, so crowding changes them. A rate is the constant times each reactant's coverage, and a landing's is for one site at its dose's pressure. The bonds and the prefactor are rev-vdW-DF2's, and the prefactor goes with the electronic barrier at 300 °C. The lists of fastest steps rank only scissions, chosen transfers and desorption, and not additions or most other reverse steps, which may be faster.", "cycle": {"simulation": "rev-vdW-DF2's at 375 °C", "outcome": "self-limited growth", "its last cycle's balance for each Ir atom, to two figures, without traces but with side reactions, which an endless supply of gas can make huge": "Ir(cod)Cp(g) + 54000 NH3(g) → Ir(s) + 0.15 CpH(g) + 12 HCN(g) + 80000 H2(g) + 27000 N2(g)", "route": "One closed route along that cycle's net flows, for one unit of Ir. Others run beside it, so its net reaction needn't be the balance.", "net": {"reaction": "Ir(cod)Cp(g) + 13 NH3(g) → Ir(s) + 13 HCN(g) + 43/2 H2(g)", "electronic energy, and free energy at 200, 300 and 400 °C with each gas at 1 bar, in eV": {"rev-vdW-DF2": [27.4, 9.03, 6.24, 3.4], "r²SCAN+rVV10": [30.56, 12.19, 9.4, 6.55], "optB88-vdW": [25.93, 7.56, 4.77, 1.93], "RPBE": [25.43, 7.06, 4.27, 1.42]}, "agreement": "The functionals agree on the sign at 300 °C, where they differ by up to 5.13 eV, or 83% of its mean size.", "by_other_methods": {"about": "Enthalpy at 298 K, partly from measurement. The gases and the solid's free atoms are in each method, in Gaussians, with rev-vdW-DF2's vibrations. The atoms condense by their elements' measured enthalpies of sublimation (CRC Handbook, 2000), and a compound forms from its elements in rev-vdW-DF2. It has no spin–orbit coupling, whose lowering of a heavy atom would put deposition further downhill. No rate or simulation uses it. Against the tabulated enthalpies of 12 reductions of gaseous halides and oxides by H₂, the mean absolute error was 0.46 eV (20% of the mean size) in ωB97M-V, 0.55 (23%) in ωB97M(2) and 0.35 (15%) in CCSD(T). So ωB97M-V missed our pass mark (0.5 eV and 15%). On the 26 reactions by which the slabs' methods were checked, the mean absolute error was 0.72 eV (21% of the mean size) in ωB97M-V, 0.85 (25%) in ωB97M(2) and 0.32 (9.4%) in CCSD(T). On the 3 that burn ligands, the mean absolute error was 1.68 eV (2.7% of the mean size) in ωB97M-V, 1.68 (2.7%) in ωB97M(2) and 0.32 (2.1%) in CCSD(T) (on the 1 that gave a value). No scored case had Rh or Ir.", "enthalpy_at_25_°C_eV": {"CCSD(T)": 21.86, "ωB97M-V": 23.49, "ωB97M(2)": 23.16}}}, "doses": [{"dose": "Ir(cod)Cp", "sum": "Ir(cod)Cp(g) → Ir(s) + 4/3 CHCCCHCHC* + 5/3 CHCHC* + 29/6 H2(g)", "steps": [{"step": "Ir(cod)Cp(g) → Ir(cod)(Cp)*", "rev-vdW-DF2": [-4.24, 0.0, 3.6, 3.6, 3.5], "r²SCAN+rVV10": [-4.94, 0.0, 3.6, 3.6, 3.5], "optB88-vdW": [-4.05, 0.0, 3.6, 3.6, 3.5], "RPBE": [-0.86, 0.0, 3.6, 3.6, 3.2]}, {"step": "Ir(cod)(Cp)* → Ir(cod)* + (Cp)*", "note": "Its lowest proposed path had no saddle. Any further barrier is the height of a pose on that path over the lowest one.", "rev-vdW-DF2": [-1.65, 0.13, 12.9, 13.1, 13.1], "r²SCAN+rVV10": [-1.72, 0.16, 12.6, 12.9, 13.1], "optB88-vdW": [-1.71, 0.12, 13.0, 13.1, 13.1], "RPBE": [-2.41, 0.0, 13.0, 13.1, 13.1], "log10_prefactor": 14.2}, {"step": "Ir(cod)* → Ir(cyclo[CCH2CH2CHCHCH2CH2CH])* + H*", "rev-vdW-DF2": [-0.63, 0.16, 12.1, 12.2, 12.2], "r²SCAN+rVV10": [-0.75, 0.1, 12.8, 12.7, 12.7], "optB88-vdW": [-0.53, 0.28, 10.8, 11.1, 11.3], "RPBE": [-0.56, 0.25, 11.1, 11.4, 11.5], "bonds_at_the_saddle": "C–H 1.43 Å", "log10_prefactor": 13.6}, {"step": "Ir(cyclo[CCH2CH2CHCHCH2CH2CH])* → Ir* + cyclo[CCH2CH2CHCHCH2CH2CH]*", "rev-vdW-DF2": [0.36, 1.82, -4.9, -1.6, 0.7], "r²SCAN+rVV10": [0.26, 1.94, -6.2, -2.6, -0.2], "optB88-vdW": [0.42, 1.72, -3.8, -0.7, 1.5], "RPBE": [0.52, 1.71, -3.7, -0.6, 1.6], "bonds_at_the_saddle": "Ir–C 2.33 Å", "log10_prefactor": 14.5}, {"step": "cyclo[CCH2CH2CHCHCH2CH2CH]* → cyclo[CCH2CH2CCHCH2CH2CH]* + H*", "rev-vdW-DF2": [-0.38, 0.25, 11.1, 11.4, 11.6], "r²SCAN+rVV10": [-0.35, 0.33, 10.2, 10.7, 11.0], "optB88-vdW": [-0.34, 0.3, 10.6, 11.0, 11.3], "RPBE": [-0.25, 0.38, 9.7, 10.2, 10.6], "bonds_at_the_saddle": "C–H 1.55 Å", "log10_prefactor": 13.6}, {"step": "cyclo[CCH2CH2CCHCH2CH2CH]* → cyclo[CCCH2CH2CCHCH2CH2]* + H*", "rev-vdW-DF2": [-0.88, 0.03, 13.0, 13.1, 13.1], "r²SCAN+rVV10": [-1.05, 0.0, 13.0, 13.1, 13.1], "optB88-vdW": [-0.81, 0.1, 12.6, 12.7, 12.7], "RPBE": [-0.87, 0.04, 13.0, 13.1, 13.1], "bonds_at_the_saddle": "C–H 1.32 Å", "log10_prefactor": 13.3}, {"step": "cyclo[CCCH2CH2CCHCH2CH2]* → cyclo[CCCH2CH2CHCCH2CH]* + H*", "rev-vdW-DF2": [-0.27, 0.73, 6.5, 7.6, 8.5], "r²SCAN+rVV10": [-0.33, 0.73, 6.5, 7.7, 8.5], "optB88-vdW": [-0.19, 0.83, 5.4, 6.8, 7.7], "RPBE": [-0.15, 0.87, 5.1, 6.5, 7.5], "bonds_at_the_saddle": "C–H 1.57 Å", "log10_prefactor": 14.1}, {"step": "cyclo[CCCH2CH2CHCCH2CH]* → CCH2CH2CHCCH2CHC*", "rev-vdW-DF2": [-0.14, 0.92, 3.9, 5.6, 6.7], "r²SCAN+rVV10": [-0.28, 0.89, 4.2, 5.8, 6.9], "optB88-vdW": [-0.09, 0.93, 3.8, 5.4, 6.6], "RPBE": [-0.01, 0.87, 4.4, 6.0, 7.1], "bonds_at_the_saddle": "C–C 1.93 Å", "log10_prefactor": 13.6}, {"step": "CCH2CH2CHCCH2CHC* → CCH2CH2CCCH2CHC* + H*", "rev-vdW-DF2": [-0.63, 0.95, 4.4, 5.9, 7.0], "r²SCAN+rVV10": [-0.73, 0.95, 4.4, 5.9, 7.0], "optB88-vdW": [-0.57, 1.18, 2.0, 4.0, 5.3], "RPBE": [-0.8, 1.49, -1.3, 1.2, 2.9], "bonds_at_the_saddle": "C–H 1.43 Å", "log10_prefactor": 14.3}, {"step": "CCH2CH2CCCH2CHC* → CCH2CH2C* + CCH2CHC*", "rev-vdW-DF2": [-0.3, 1.37, -1.0, 1.4, 3.2], "r²SCAN+rVV10": [-0.43, 1.38, -1.2, 1.3, 3.0], "optB88-vdW": [-0.28, 1.46, -2.0, 0.6, 2.4], "RPBE": [0.0, 1.69, -4.4, -1.4, 0.7], "bonds_at_the_saddle": "C–C 1.83 Å", "log10_prefactor": 13.4}, {"step": "(Cp)* → cyclo[CCHCHCHCH]* + H*", "rev-vdW-DF2": [0.11, 1.16, 2.7, 4.6, 6.0], "r²SCAN+rVV10": [-0.1, 1.06, 3.8, 5.5, 6.7], "optB88-vdW": [0.25, 1.3, 1.2, 3.4, 4.9], "RPBE": [0.51, 1.56, -1.6, 1.1, 3.0], "bonds_at_the_saddle": "C–H 1.48 Å", "log10_prefactor": 14.8}, {"step": "cyclo[CCHCHCHCH]* → CHCHCHCHC*", "rev-vdW-DF2": [-0.24, 1.07, 1.9, 3.9, 5.2], "r²SCAN+rVV10": [-0.19, 1.06, 2.0, 4.0, 5.3], "optB88-vdW": [-0.29, 1.13, 1.3, 3.3, 4.8], "RPBE": [-0.46, 1.06, 2.0, 4.0, 5.3], "bonds_at_the_saddle": "C–C 2.01 Å", "log10_prefactor": 13.3}, {"step": "CHCHCHCHC* → CCHCHCHC* + H*", "rev-vdW-DF2": [-0.28, 0.38, 10.7, 11.3, 11.7], "r²SCAN+rVV10": [-0.33, 0.32, 11.4, 11.9, 12.2], "optB88-vdW": [-0.19, 0.41, 10.4, 11.0, 11.4], "RPBE": [-0.08, 0.38, 10.7, 11.3, 11.7], "bonds_at_the_saddle": "C–H 1.38 Å", "log10_prefactor": 14.6}, {"step": "CCHCHCHC* → CCHCHCC* + H*", "rev-vdW-DF2": [-0.01, 0.83, 5.9, 7.2, 8.1], "r²SCAN+rVV10": [-0.2, 0.75, 6.8, 7.9, 8.8], "optB88-vdW": [0.1, 0.96, 4.5, 6.0, 7.1], "RPBE": [-0.12, 0.91, 5.0, 6.5, 7.5], "bonds_at_the_saddle": "C–H 1.61 Å", "log10_prefactor": 14.5}, {"step": "CCHCHCC* → CCHCHC* + C*", "rev-vdW-DF2": [-0.04, 1.28, 0.4, 2.7, 4.4], "r²SCAN+rVV10": [-0.12, 1.35, -0.3, 2.1, 3.8], "optB88-vdW": [-0.05, 1.14, 1.9, 4.0, 5.4], "RPBE": [-0.05, 1.12, 2.1, 4.1, 5.5], "bonds_at_the_saddle": "C–C 2.39 Å", "log10_prefactor": 14.0}, {"step": "CCH2CH2C* → CCH2CHC* + H*", "rev-vdW-DF2": [-0.06, 0.94, 4.4, 6.0, 7.0], "r²SCAN+rVV10": [-0.15, 0.89, 4.9, 6.4, 7.4], "optB88-vdW": [0.01, 1.06, 3.1, 4.9, 6.1], "RPBE": [-0.04, 1.08, 2.9, 4.7, 6.0], "bonds_at_the_saddle": "C–H 1.42 Å", "log10_prefactor": 14.2}, {"step": "CCH2CHC* → CCHCHC* + H*", "times": "2", "rev-vdW-DF2": [-0.28, 0.95, 4.3, 5.8, 6.9], "r²SCAN+rVV10": [-0.36, 0.94, 4.4, 5.9, 7.0], "optB88-vdW": [-0.15, 1.11, 2.6, 4.4, 5.7], "RPBE": [-0.19, 1.2, 1.7, 3.6, 5.0], "bonds_at_the_saddle": "C–H 1.52 Å", "log10_prefactor": 14.2}, {"step": "CCHCHC* → CHCHC* + C*", "times": "5/3", "rev-vdW-DF2": [-0.35, 1.17, 1.0, 3.1, 4.6], "r²SCAN+rVV10": [-0.51, 1.11, 1.6, 3.6, 5.0], "optB88-vdW": [-0.35, 1.21, 0.6, 2.8, 4.3], "RPBE": [-0.3, 1.25, 0.2, 2.4, 4.0], "bonds_at_the_saddle": "C–C 1.73 Å", "log10_prefactor": 13.4}, {"step": "C* + H* → CH*", "times": "4/3", "rev-vdW-DF2": [-0.05, 0.89, 3.9, 5.6, 6.7], "r²SCAN+rVV10": [0.08, 0.97, 3.1, 4.9, 6.1], "optB88-vdW": [-0.09, 0.9, 3.8, 5.5, 6.7], "RPBE": [-0.12, 0.87, 4.1, 5.7, 6.9], "bonds_at_the_saddle": "C–H 1.51 Å", "log10_prefactor": 13.4}, {"step": "CH* + C* → CHC*", "times": "4/3", "rev-vdW-DF2": [-0.23, 1.12, 1.4, 3.5, 4.9], "r²SCAN+rVV10": [-0.16, 1.18, 0.8, 3.0, 4.5], "optB88-vdW": [-0.19, 1.12, 1.4, 3.4, 4.9], "RPBE": [-0.15, 1.17, 0.9, 3.0, 4.5], "bonds_at_the_saddle": "C–C 2.28 Å", "log10_prefactor": 13.3}, {"step": "CCHCHC* + CHC* → CHCCCHCHC*", "times": "4/3", "rev-vdW-DF2": [0.47, 1.54, -3.1, -0.3, 1.8], "r²SCAN+rVV10": [0.6, 1.69, -4.8, -1.6, 0.6], "optB88-vdW": [0.3, 1.46, -2.3, 0.4, 2.4], "RPBE": [0.37, 1.6, -3.8, -0.8, 1.3], "bonds_at_the_saddle": "C–C 1.76 Å", "log10_prefactor": 13.3}, {"step": "2 H* → H2*, with no saddle by assumption", "times": "29/6", "note": "Many starts of H2* fell apart as they relaxed on the learned potential PET-MAD, so the simulation lets it split and rejoin with no saddle, beside any path that has one. DFT didn't test that.", "reaction_energy_eV": {"rev-vdW-DF2": 1.48, "r²SCAN+rVV10": 1.76, "optB88-vdW": 1.35, "RPBE": 1.31}}, {"step": "H2* → H2(g)", "times": "29/6", "rev-vdW-DF2": [0.06, 0.06, 11.6, 11.6, 11.5], "r²SCAN+rVV10": [0.07, 0.07, 11.5, 11.5, 11.4], "optB88-vdW": [0.07, 0.07, 11.4, 11.4, 11.4], "RPBE": [-0.02, 0.0, 12.4, 12.2, 12.1], "log10_prefactor": 12.1}, {"step": "Ir* → Ir(s)", "reaction_energy_eV": {"rev-vdW-DF2": -0.52, "r²SCAN+rVV10": -0.51, "optB88-vdW": -0.49, "RPBE": -0.47}}]}, {"dose": "NH3", "sum": "4/3 CHCCCHCHC* + 5/3 CHCHC* + 13 NH3(g) → 13 HCN(g) + 50/3 H2(g)", "steps": [{"step": "CHCCCHCHC* → CCHCHC* + CHC*", "times": "4/3", "rev-vdW-DF2": [-0.47, 1.07, 2.2, 4.1, 5.5], "r²SCAN+rVV10": [-0.6, 1.09, 1.9, 3.9, 5.3], "optB88-vdW": [-0.3, 1.15, 1.3, 3.3, 4.8], "RPBE": [-0.37, 1.23, 0.4, 2.6, 4.2], "bonds_at_the_saddle": "C–C 1.76 Å", "log10_prefactor": 13.5}, {"step": "CCHCHC* → CHCHC* + C*", "times": "4/3", "values": "as above"}, {"step": "CHCHC* → CHC* + CH*", "times": "3", "rev-vdW-DF2": [-0.16, 1.4, -1.1, 1.4, 3.2], "r²SCAN+rVV10": [-0.22, 1.37, -0.8, 1.6, 3.4], "optB88-vdW": [-0.1, 1.43, -1.5, 1.1, 2.9], "RPBE": [-0.15, 1.45, -1.6, 1.0, 2.8], "bonds_at_the_saddle": "C–C 2.07 Å", "log10_prefactor": 13.7}, {"step": "NH3(g) → NH3*", "times": "13", "rev-vdW-DF2": [-1.46, 0.0, 5.3, 5.2, 5.2], "r²SCAN+rVV10": [-1.63, 0.0, 5.3, 5.2, 5.2], "optB88-vdW": [-1.43, 0.0, 5.3, 5.2, 5.2], "RPBE": [-0.95, 0.0, 5.3, 5.2, 5.2]}, {"step": "CHC* → CH* + C*", "times": "13/3", "rev-vdW-DF2": [0.23, 1.35, -0.8, 1.7, 3.4], "r²SCAN+rVV10": [0.16, 1.33, -0.7, 1.8, 3.5], "optB88-vdW": [0.19, 1.31, -0.4, 1.9, 3.6], "RPBE": [0.15, 1.32, -0.5, 1.9, 3.6], "bonds_at_the_saddle": "C–C 2.28 Å", "log10_prefactor": 13.5}, {"step": "NH3* → NH2* + H*", "times": "13", "rev-vdW-DF2": [-0.61, 0.92, 4.3, 5.8, 6.8], "r²SCAN+rVV10": [-0.71, 0.9, 4.5, 5.9, 6.9], "optB88-vdW": [-0.57, 0.96, 3.8, 5.3, 6.4], "RPBE": [-0.53, 0.99, 3.5, 5.1, 6.2], "bonds_at_the_saddle": "N–H 1.37 Å", "log10_prefactor": 13.8}, {"step": "NH2* → NH* + H*", "times": "13", "rev-vdW-DF2": [0.11, 1.38, 0.6, 2.8, 4.4], "r²SCAN+rVV10": [0.07, 1.41, 0.3, 2.5, 4.1], "optB88-vdW": [0.14, 1.44, -0.1, 2.2, 3.9], "RPBE": [0.14, 1.51, -0.8, 1.6, 3.4], "bonds_at_the_saddle": "N–H 1.48 Å", "log10_prefactor": 14.9}, {"step": "CH* → C* + H*", "times": "22/3", "rev-vdW-DF2": [0.05, 0.94, 4.4, 6.0, 7.1], "r²SCAN+rVV10": [-0.08, 0.89, 4.9, 6.4, 7.4], "optB88-vdW": [0.09, 0.99, 3.9, 5.5, 6.7], "RPBE": [0.12, 0.99, 3.9, 5.5, 6.7], "bonds_at_the_saddle": "C–H 1.51 Å", "log10_prefactor": 14.2}, {"step": "NH* → H* + N*", "times": "13", "rev-vdW-DF2": [-0.14, 1.17, 2.2, 4.1, 5.4], "r²SCAN+rVV10": [-0.24, 1.15, 2.4, 4.2, 5.5], "optB88-vdW": [-0.11, 1.23, 1.5, 3.5, 4.9], "RPBE": [-0.13, 1.27, 1.0, 3.1, 4.6], "bonds_at_the_saddle": "N–H 1.41 Å", "log10_prefactor": 14.3}, {"step": "C* + N* → CN*", "times": "13", "rev-vdW-DF2": [0.1, 1.28, -0.5, 1.8, 3.5], "r²SCAN+rVV10": [0.18, 1.38, -1.7, 0.9, 2.7], "optB88-vdW": [0.16, 1.32, -1.0, 1.5, 3.2], "RPBE": [0.27, 1.41, -1.9, 0.7, 2.5], "bonds_at_the_saddle": "C–N 2.09 Å", "log10_prefactor": 13.1}, {"step": "CN* + H* → HCN*", "times": "13", "rev-vdW-DF2": [0.4, 0.92, 3.3, 5.0, 6.3], "r²SCAN+rVV10": [0.54, 0.98, 2.7, 4.5, 5.8], "optB88-vdW": [0.24, 0.92, 3.3, 5.0, 6.2], "RPBE": [0.12, 0.92, 3.3, 5.0, 6.2], "bonds_at_the_saddle": "C–H 1.49 Å", "log10_prefactor": 13.1}, {"step": "HCN* → HCN(g)", "times": "13", "rev-vdW-DF2": [2.01, 2.01, -4.5, -0.9, 1.6], "r²SCAN+rVV10": [2.27, 2.27, -7.3, -3.2, -0.4], "optB88-vdW": [1.92, 1.92, -3.6, -0.1, 2.3], "RPBE": [1.42, 1.42, 1.8, 4.3, 6.0], "log10_prefactor": 16.7}, {"step": "2 H* → H2*, with no saddle by assumption", "times": "50/3", "values": "as above"}, {"step": "H2* → H2(g)", "times": "50/3", "values": "as above"}]}]}, "competing_reactions": {"fastest_steps_of_each_reactant_and_ligand": {"Ir(cod)(Cp)*": [{"step": "Ir(cod)(Cp)* → Ir(cod)* + (Cp)*", "values": "as above"}, {"step": "Ir(cod)(Cp)* → Ir(cyclo[CCH2CH2CHCHCH2CH2CH])(Cp)* + H*", "rev-vdW-DF2": [-1.72, 0.23, 11.8, 12.1, 12.3], "r²SCAN+rVV10": [-1.97, 0.24, 11.8, 12.0, 12.2], "optB88-vdW": [-1.66, 0.28, 11.3, 11.7, 11.9], "RPBE": [-1.98, 0.0, 13.0, 13.1, 13.1], "bonds_at_the_saddle": "C–H 1.40 Å", "log10_prefactor": 14.1}, {"step": "Ir(cod)(Cp)* → Ir(Cp)* + cod*", "note": "Its top is the highest of several saddles.", "rev-vdW-DF2": [-1.47, 0.48, 8.7, 9.4, 9.9], "r²SCAN+rVV10": [-1.56, 0.44, 9.1, 9.8, 10.2], "optB88-vdW": [-1.54, 0.54, 8.1, 8.9, 9.5], "RPBE": [-2.21, 0.25, 11.2, 11.5, 11.7], "bonds_at_the_saddle": "Ir–C 3.26 Å", "log10_prefactor": 13.6}, {"step": "Ir(cod)(Cp)* → Ir(cod)Cp(g)", "rev-vdW-DF2": [4.24, 4.24, -25.4, -17.4, -11.9], "r²SCAN+rVV10": [4.94, 4.94, -32.8, -23.6, -17.1], "optB88-vdW": [4.05, 4.05, -23.3, -15.7, -10.5], "RPBE": [0.86, 0.86, 10.7, 12.3, 13.1], "log10_prefactor": 19.9}], "NH3*": [{"step": "NH3* → NH2* + H*", "values": "as above"}, {"step": "NH3* + NH* → 2 NH2*", "rev-vdW-DF2": [-0.72, 0.8, 4.1, 5.4, 6.2], "r²SCAN+rVV10": [-0.78, 0.85, 3.6, 4.9, 5.9], "optB88-vdW": [-0.71, 0.8, 4.1, 5.3, 6.2], "RPBE": [-0.67, 0.92, 2.8, 4.3, 5.4], "bonds_at_the_saddle": "N–H 1.24 Å, H–N 1.38 Å", "log10_prefactor": 12.4}, {"step": "NH3* → NH3(g)", "rev-vdW-DF2": [1.46, 1.46, 1.0, 3.4, 5.1], "r²SCAN+rVV10": [1.63, 1.63, -0.8, 2.0, 3.9], "optB88-vdW": [1.43, 1.43, 1.3, 3.7, 5.4], "RPBE": [0.95, 0.95, 6.4, 7.9, 9.0], "log10_prefactor": 16.3}], "cod*": [{"step": "cod* → cyclo[CCH2CH2CHCHCH2CH2CH]* + H*", "rev-vdW-DF2": [-0.42, 0.41, 9.7, 10.2, 10.5], "r²SCAN+rVV10": [-0.59, 0.38, 10.0, 10.5, 10.8], "optB88-vdW": [-0.26, 0.58, 7.8, 8.7, 9.2], "RPBE": [-0.3, 0.65, 7.2, 8.1, 8.8], "bonds_at_the_saddle": "C–H 1.49 Å", "log10_prefactor": 13.8}, {"step": "cod* → cod(g)", "rev-vdW-DF2": [3.26, 3.26, -15.5, -9.5, -5.4], "r²SCAN+rVV10": [3.78, 3.78, -21.0, -14.1, -9.3], "optB88-vdW": [3.17, 3.17, -14.5, -8.7, -4.7], "RPBE": [1.5, 1.5, 3.3, 5.9, 7.8], "log10_prefactor": 19.1}], "(Cp)*": [{"step": "(Cp)* → cyclo[CCHCHCHCH]* + H*", "values": "as above"}]}, "the_precursor_alone": {"about": "One dose and purge of the precursor on the clean face at 400 °C, in rev-vdW-DF2's simulation.", "gases_given_off_less_taken_up_per_nm2": {"H2(g)": 7.4, "Ir(cod)Cp(g)": -1.6, "CpH(g)": 0.18}, "left_on_each_nm2": {"CHCHC*": 2.4, "CHCCCHCHC*": 1.7, "CCHCHCC*": 0.24, "CCHCHC*": 0.16}, "one_of_its_routes": "Ir(cod)Cp(g) → Ir(s) + 4/3 CHCCCHCHC* + 5/3 CHCHC* + 29/6 H2(g)", "steps": [{"step": "Ir(cod)Cp(g) → Ir(cod)(Cp)*", "values": "as above"}, {"step": "Ir(cod)(Cp)* → Ir(cod)* + (Cp)*", "values": "as above"}, {"step": "Ir(cod)* → Ir(cyclo[CCH2CH2CHCHCH2CH2CH])* + H*", "values": "as above"}, {"step": "Ir(cyclo[CCH2CH2CHCHCH2CH2CH])* → Ir* + cyclo[CCH2CH2CHCHCH2CH2CH]*", "values": "as above"}, {"step": "cyclo[CCH2CH2CHCHCH2CH2CH]* → cyclo[CCH2CH2CCHCH2CH2CH]* + H*", "values": "as above"}, {"step": "cyclo[CCH2CH2CCHCH2CH2CH]* → cyclo[CCCH2CH2CCHCH2CH2]* + H*", "values": "as above"}, {"step": "cyclo[CCCH2CH2CCHCH2CH2]* → cyclo[CCCH2CH2CHCCH2CH]* + H*", "values": "as above"}, {"step": "cyclo[CCCH2CH2CHCCH2CH]* → CCH2CH2CHCCH2CHC*", "values": "as above"}, {"step": "CCH2CH2CHCCH2CHC* → CCH2CH2CCCH2CHC* + H*", "values": "as above"}, {"step": "CCH2CH2CCCH2CHC* → CCH2CH2C* + CCH2CHC*", "values": "as above"}, {"step": "(Cp)* → cyclo[CCHCHCHCH]* + H*", "values": "as above"}, {"step": "cyclo[CCHCHCHCH]* → CHCHCHCHC*", "values": "as above"}, {"step": "CHCHCHCHC* → CCHCHCHC* + H*", "values": "as above"}, {"step": "CCHCHCHC* → CCHCHCC* + H*", "values": "as above"}, {"step": "CCHCHCC* → CCHCHC* + C*", "values": "as above"}, {"step": "CCH2CH2C* → CCH2CHC* + H*", "values": "as above"}, {"step": "CCH2CHC* → CCHCHC* + H*", "times": "2", "values": "as above"}, {"step": "CCHCHC* → CHCHC* + C*", "times": "5/3", "values": "as above"}, {"step": "C* + H* → CH*", "times": "4/3", "values": "as above"}, {"step": "CH* + C* → CHC*", "times": "4/3", "values": "as above"}, {"step": "CCHCHC* + CHC* → CHCCCHCHC*", "times": "4/3", "values": "as above"}, {"step": "2 H* → H2*, with no saddle by assumption", "times": "29/6", "values": "as above"}, {"step": "H2* → H2(g)", "times": "29/6", "values": "as above"}, {"step": "Ir* → Ir(s)", "values": "as above"}]}, "by_thermodynamics": {"about": "Each reactant's most favourable overall reaction by itself or with the film, whatever its rate, among the calculated solids and this network's gases, by rev-vdW-DF2's free energy at 300 °C.", "Ir(cod)Cp": {"reaction": "Ir(cod)Cp(g) → Ir(s) + 35/4 C(s) + 17/4 CH4(g)", "electronic energy, and free energy at 200, 300 and 400 °C with each gas at 1 bar, in eV": {"rev-vdW-DF2": [-5.72, -8.02, -8.45, -8.87], "r²SCAN+rVV10": [-5.9, -8.21, -8.64, -9.05], "optB88-vdW": [-5.9, -8.2, -8.63, -9.05], "RPBE": [-4.98, -7.28, -7.71, -8.12]}, "agreement": "The functionals agree on the sign at 300 °C, where they differ by up to 0.93 eV, or 11% of its mean size."}, "NH3": {"reaction": "NH3(g) → 3/2 H2(g) + 1/2 N2(g)", "electronic energy, and free energy at 200, 300 and 400 °C with each gas at 1 bar, in eV": {"rev-vdW-DF2": [0.84, -0.01, -0.12, -0.24], "r²SCAN+rVV10": [0.99, 0.14, 0.03, -0.09], "optB88-vdW": [0.77, -0.08, -0.19, -0.31], "RPBE": [0.8, -0.05, -0.16, -0.28]}, "agreement": "The functionals disagree on the sign at 300 °C, where they differ by up to 0.22 eV, or 176% of its mean size."}}, "decomposition_in_the_gas": {"method": "Single points in Gaussian bases in our DFT code, on PBE0-D3(BJ) structures, for the single steps that a search with the learned potential OrbMol-v2 found likeliest. Saddles have transition-state theory's rates, and bonds that break without one a ceiling, from rejoining at every collision. The rates are for 10 Pa of the vapour in 100 Pa of N2, and are forward ones alone, so less is lost where the products rejoin. Surfaces, chains and routes of several steps aren't counted, and can be far faster. Against 5 measured rates of silanes' and aluminium alkyls' eliminations at high pressure, the rates were off by a mean factor of 18.1 in ωB97M-V, 19.8 in PBE0-D3(BJ) and 86.0 in r²SCAN-D4. As free-energy barriers, in ωB97M-V, 8 differences between them of over 0.2 eV (0.68 on average) were 29% off, and 100% had the right sign. So ωB97M-V missed our pass mark (tenfold, with differences under 50% off and 85% right in sign). No transition metal's rate was checked, nor the slowing at low pressure. These rates aren't in the simulation.", "Ir(cod)Cp": {"fastest_at_400_°C": "Ir(cod)Cp → Ir(cyclo[CH2CH2CHCHCH2CHCHCH])Cp + H", "doubts": ["A cyclic diene can pass its hydrogens to the metal and on to another ligand, or lose them as H2, in several steps, which the total lacks."], "log10 of a ceiling on the calculated channels' forward rate per second at 200, 300 and 400 °C": {"ωB97M-V": [-25.0, -17.6, -12.3], "PBE0-D3(BJ)": [-23.2, -16.1, -11.0], "r²SCAN-D4": [-22.3, -15.3, -10.4], "ωB97M(2)": [-25.1, -17.7, -12.4]}}, "NH3": {"fastest_at_400_°C": "NH3 → NH2 + H", "log10 of a ceiling on the calculated channels' forward rate per second at 200, 300 and 400 °C": {"ωB97M-V": [-38.2, -29.6, -23.6], "PBE0-D3(BJ)": [-36.8, -28.6, -22.7], "r²SCAN-D4": [-36.3, -28.1, -22.3], "ωB97M(2)": [-38.4, -29.8, -23.8], "CCSD(T)": [-37.9, -29.4, -23.5]}}}}, "simulated_growth": {"about": "Simulated every 25 °C. Growth is the metal's atoms a nm² in the last cycle, and counts from 0.15. It's unlimited, as in chemical vapour deposition, if it's over 30 or if a dose of the precursor by itself still deposits over a quarter as much after 200 to 1,900 s of it, on the shared steps, which lack any traps or routes that this cycle's add. That deposit may then still be changing, by tenfold or more. What one reactant deposits otherwise is named at about that share, and etching is a net loss of the metal. Such rates assume an endless supply of gas. Self-limited growth needn't be saturated, since the cycle may clear the residues that stop a reactant by itself. A window is where growth is self-limited, the metal's share of the deposit is within 9 at.% of the film's, the precursor doesn't go on depositing with its residues, and no foreign solid is named. One is named only if it's favoured at the end of every dose (in unlimited growth, of the precursor's), among the elements and the incomplete set of compounds, nearly all binary, that were calculated. The face also has to hold over one atom a nm² of each of its foreign elements, even if only in whole ligands, so a solid may be favoured within a window too. Of several, the one that gains most for each of its atoms is named, though another may be more stable. Where the cycles swing, and no solid passes that test in all of them, one that passes it in over half of them is named. Wherever growth passed those tests as self-limited, up to five cycles were also run with the precursor's dose 100 times as long, and likewise with that of any co-reactant with Al or Zn. The precursor's part of a deposit is its metal, and that co-reactant's is all the rest. Unless that part was then under 4.5 atoms a nm², or under 7.5 times the usual growth, whole runs followed with the dose 10 and 100 times as long, and one that swings gives its mean. A rise from one length to the next is steep if each usual dose's length adds over 0.15 atoms a nm², and over a quarter of the usual growth. Growth doesn't count as self-limited where that part passes 45 atoms a nm² (80 for the precursor on a metal, with a co-reactant of Si or B, or with one of Al or Zn where the precursor alone deposits under 0.15) with or after a steep rise, even if it then levels off. Where the hundredfold dose gave under 45, but over 13.5 and over 22.5 times the usual growth, a dose 1,000 times as long was run too, which counts only if its own rise is steep. All those runs start from the clean face, which a longer dose can poison sooner, so a rise can be missed. The amounts are given up to 400 °C, and not for the further runs. All four functionals put every checked deposition from a halide, a carbonyl or RuO4 too far uphill, by about half of its enthalpy's mean size, so a lack of growth, or etching, may be false even where they agree.", "doubt": "In the model all sites are alike, and each fragment and top has the best place that was found, so on this face every site can act as the step's edge, and the terraces have no paths of their own. As the precursor lands, a ligand already lets go of much of its hold on the metal, so its binding includes that, and its first barriers aren't those of the whole molecule. Whether a search finds such a form is partly chance, and can make similar precursors' binding differ by over 2 eV. The precursor's carbon has no sink in the model's main runs, so any that stays shuts the face, and limits the growth by assumption. A lack of deposition by the precursor alone, or a window's upper end, is therefore no sign that it's stable. In the other limit, if its carbon can also become graphite with no barrier, which may be too easy, the precursor alone first goes on depositing at 400 °C in rev-vdW-DF2. Only bare C atoms and chains become graphite, so any other fragments can jam the face, and delay that by over 100 K. At 400 and 450 °C in r²SCAN+rVV10; 375 to 400 and 450 °C in optB88-vdW; 275 °C in RPBE the cycles don't settle, but swing, and their mean is given. Such swings need the model's uniform layer, and may not be real. Whether rev-vdW-DF2 has a window rests on which adsorbates are assumed to crowd each other.", "rev-vdW-DF2": {"outcomes": {"50 to 325 °C": "no growth of Ir, with solid C favoured", "350 to 650 °C": "self-limited growth"}, "°C": [100, 150, 200, 250, 300, 350, 400], "Ir in a cycle": [0, 0, 0, 0, 0, 1.5, 1.5], "Ir from the precursor alone, with no sink for its carbon": [0, 0, 0, 0, 0, 0, 0], "Ir from the precursor alone, if its residues can form solids, and its carbon graphite, with no barrier": [0, 0, 0, 0, 0, 0, 1.9], "C left in broken ligands by its first dose": [26, 26, 26, 25, 22, 20, 20], "at_325_°C_where_the_cycles_give_no_growth": {"left_on_each_nm2": {"CHCHC*": 3.3, "N*": 1.6, "CHCCCHCHC*": 1.5}, "most_limiting_step": "C2H2* → C2H2(g), in the dose and purge of NH3. Its barrier on the bare face is 3.42 eV. Made ten times faster both ways, it raises the growth a few cycles later from 0.00036 to 0.00084, the most of 44 tried that pile up no residue. Over the last 20 of 200 more cycles the mean growth is 0.00064 with that haste, and 0.00034 without."}}, "r²SCAN+rVV10": {"outcomes": {"50 to 400 °C": "no growth of Ir, with solid C favoured", "425 °C": "self-limited growth, with solid C favoured", "450 to 650 °C": "self-limited growth"}, "°C": [100, 150, 200, 250, 300, 350, 400], "Ir in a cycle": [0, 0, 0, 0, 0, 0, 0.1], "Ir from the precursor alone, with no sink for its carbon": [0, 0, 0, 0, 0, 0, 0], "Ir from the precursor alone, if its residues can form solids, and its carbon graphite, with no barrier": [0, 0, 0, 0, 0, 0, 1.9], "where_the_layer_swings_from_cycle_to_cycle_so_that_the_last_ones'_mean_is_given": "400 to 450 °C", "C left in broken ligands by its first dose": [17, 25, 24, 23, 23, 21, 20], "at_400_°C_where_the_cycles_give_no_growth": {"left_on_each_nm2": {"CHCHC*": 2.6, "CHCCCHCHC*": 1.7, "N*": 1.2, "C2*": 0.074}}}, "optB88-vdW": {"outcomes": {"50 to 400 °C": "no growth of Ir, with solid C favoured", "425 °C": "self-limited growth, with solid C favoured", "450 to 650 °C": "self-limited growth"}, "°C": [100, 150, 200, 250, 300, 350, 400], "Ir in a cycle": [0, 0, 0, 0, 0, 0, 0.12], "Ir from the precursor alone, with no sink for its carbon": [0, 0, 0, 0, 0, 0, 0], "Ir from the precursor alone, if its residues can form solids, and its carbon graphite, with no barrier": [0, 0, 0, 0, 0, 0, 2.2], "where_the_layer_swings_from_cycle_to_cycle_so_that_the_last_ones'_mean_is_given": "375 to 450 °C", "C left in broken ligands by its first dose": [26, 26, 26, 26, 24, 20, 20], "at_400_°C_where_the_cycles_give_no_growth": {"left_on_each_nm2": {"CHCHC*": 2.8, "CHCCCHCHC*": 1.6, "N*": 1.1}}}, "RPBE": {"outcomes": {"50 to 225 °C": "no growth of Ir, with solid C favoured", "250 to 650 °C": "self-limited growth"}, "°C": [100, 150, 200, 250, 300, 350, 400], "Ir in a cycle": [0, 0, 0, 0.28, 1.1, 0.94, 0.69], "Ir from the precursor alone, with no sink for its carbon": [0, 0, 0, 0.0076, 0, 0, 0], "Ir from the precursor alone, if its residues can form solids, and its carbon graphite, with no barrier": [0, 0, 0, 0.0099, 1.4, 7.8, 41], "where_the_layer_swings_from_cycle_to_cycle_so_that_the_last_ones'_mean_is_given": "275 °C", "C left in broken ligands by its first dose": [8.6, 9.6, 11, 12, 12, 10, 8.2], "at_225_°C_where_the_cycles_give_no_growth": {"left_on_each_nm2": {"CHCHC*": 4.7, "N*": 3.9, "CHCCCHCHC*": 0.42, "CCHCHC*": 0.1}}}, "rev-vdW-DF2, if every adsorbate crowds every other": {"50 to 400 °C": "no growth of Ir, with solid C favoured", "425 °C": "self-limited growth", "450 to 625 °C": "no growth of Ir, with solid C favoured", "650 °C": "self-limited growth, with solid C favoured"}}, "one_simulated_cycle": {"about": "Cycle 4 of rev-vdW-DF2's simulation at 375 °C, on each nm². Only the largest amounts are given.", "doses": [{"dose": "Ir(cod)Cp", "gases_given_off_less_taken_up": {"H2(g)": 6.2, "Ir(cod)Cp(g)": -1.5, "CpH(g)": 0.23, "N2(g)": 0.11, "HCN(g)": 0.076}, "left_after_its_purge": {"CHCHC*": 2.3, "CHCCCHCHC*": 1.7, "N*": 0.95, "CCHCHC*": 0.3, "CCHCHCC*": 0.2, "CCH2CH2CCCH2CHC*": 0.064}}, {"dose": "NH3", "gases_given_off_less_taken_up": {"H2(g)": 120000, "NH3(g)": -78000, "N2(g)": 39000, "HCN(g)": 18, "C2H2(g)": 0.013, "CH4(g)": 0.011}, "left_after_its_purge": {"N*": 1.2, "C*": 0.65, "C2*": 0.59, "CN*": 0.066}}]}, "simulated_window_up_to_400_°C": {"rev-vdW-DF2": "350 to 400 °C", "r²SCAN+rVV10": "none", "optB88-vdW": "none", "RPBE": "250 to 400 °C", "agreement": "The functionals disagree on whether there is one.", "rev-vdW-DF2, if every adsorbate crowds every other": "none", "what the precursor's own deposition leaves of each window if its carbon can also become graphite with no barrier": {"rev-vdW-DF2": "350 to 375 °C", "RPBE": "250 to 275 °C"}, "caveat": "Within rev-vdW-DF2's window, a long dose of the precursor by itself favours solid C. It might go on decomposing on that solid, which the model can't show, so a real window may end far lower.", "solids_within_a_cycle": "At 375 °C rev-vdW-DF2 favours solid C after Ir(cod)Cp, by 1.40 eV an atom. The model keeps such atoms on top, for another dose to remove, so a real film may be less pure, or that solid."}}